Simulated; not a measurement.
{"formula": "LiNbS2", "space_group": "P6_3/mmc", "property": "Seebeck coefficient against doping and temperature", "of": {"carriers": "holes"}, "method": {"name": "Boltzmann equation at a constant relaxation time, on r²SCAN's bands with spin–orbit coupling", "program": "The DFT code and BoltzTraP2 26.3.1", "known_error": "In our tests on 18 doped crystals with gaps under 1 eV in r²SCAN, it missed 76 measured coefficients by 24 μV/K in the median, and nine in ten by under 100. Our checks add no k-points between the lines that a note describes, so a value can occasionally be off by several times what they show, above all where many bands cross near an edge, as in a supercell."}, "notes": ["Each mass is that of one parabolic band with as many holes and the same conductivity or Seebeck coefficient. Those are of the holes alone, and count the undoped crystal's own among them.", "The values without an axis are for grains of all orientations side by side.", "While one sign of carrier conducts, the coefficient depends on how the relaxation time changes with energy, and not on its length. The second set of values has scattering in proportion to the density of states, which in doped crystals missed measurements by more, nearly always falling short, and sometimes had the wrong sign.", "Doping only moves the Fermi level in the static crystal's bands, which is crude at 10²¹ per cm³. Phonon drag and polarons are left out, and whether the crystal can be so doped or so heated isn't calculated."], "caution": "Some of these results are doubtful; see the notes after them.", "values": {"net_doping_per_cm3": [1e+18, 1e+19, 1e+20, 1e+21], "seebeck_coefficient_microvolt_per_K": {"300 K": [421, 229, 77, null], "600 K": [512, 317, 141, 66], "900 K": [260, 368, 192, 93]}, "seebeck_coefficient_with_scattering_by_density_of_states_microvolt_per_K": {"300 K": [375, 186, 48, null], "600 K": [462, 268, 97, -17], "900 K": [438, 315, 133, -3]}, "seebeck_coefficient_by_axis_microvolt_per_K": {"a": {"300 K": [421, 229, 78, null], "600 K": [511, 316, 139, 76], "900 K": [299, 370, 193, 106]}, "c": {"300 K": [422, 230, 77, null], "600 K": [514, 320, 144, 38], "900 K": [182, 365, 190, 58]}}, "conductivity_over_relaxation_time_1e18_per_ohm_m_s": {"300 K": [0.048, 0.48, 4.6, null], "600 K": [0.046, 0.46, 4.5, 36], "900 K": [0.084, 0.45, 4.3, 35]}, "conductivity_over_relaxation_time_by_axis_1e18_per_ohm_m_s": {"a": {"300 K": [0.051, 0.5, 4.8, null], "600 K": [0.048, 0.48, 4.6, 39], "900 K": [0.084, 0.47, 4.5, 38]}, "c": {"300 K": [0.044, 0.43, 4.2, null], "600 K": [0.042, 0.42, 4.1, 30], "900 K": [0.083, 0.41, 4.0, 27]}}, "undoped_seebeck_coefficient_microvolt_per_K": {"600 K": -19, "900 K": -6}, "undoped_seebeck_coefficient_with_scattering_by_density_of_states_microvolt_per_K": {"600 K": 582, "900 K": 411}, "undoped_seebeck_coefficient_by_axis_microvolt_per_K": {"a": {"600 K": 65, "900 K": 54}, "c": {"600 K": -167, "900 K": null}}, "undoped_conductivity_over_relaxation_time_1e18_per_ohm_m_s": {"600 K": 0.0027, "900 K": 0.069}, "undoped_conductivity_over_relaxation_time_by_axis_1e18_per_ohm_m_s": {"a": {"600 K": 0.0026, "900 K": 0.066}, "c": {"600 K": 0.0029, "900 K": 0.074}}, "undoped_carriers_of_each_sign_per_cm3": {"600 K": 3.1e+16, "900 K": 8.6e+17}, "fermi_level_below_the_valence_band_top_eV": {"300 K": [-0.06, 0.01, 0.13, null], "600 K": [-0.18, -0.05, 0.11, 0.48], "900 K": [-0.29, -0.14, 0.08, 0.45]}, "conductivity_mass_in_electron_masses": {"300 K": [0.58, 0.59, 0.62, null], "600 K": [0.61, 0.61, 0.63, 0.79], "900 K": [0.64, 0.64, 0.66, 0.81]}, "seebeck_mass_in_electron_masses": {"300 K": [0.57, 0.57, 0.58, null], "600 K": [0.58, 0.59, 0.6, 1.1], "900 K": [0.62, 0.62, 0.65, 1.1]}, "highest_power_factor_over_relaxation_time_1e10_W_per_m_K2_s": {"300 K": 4.2, "600 K": 15, "900 K": 30}, "doping_at_that_power_factor_per_cm3": {"300 K": 1e+21, "600 K": 1e+21, "900 K": 1e+21}, "seebeck_coefficient_at_that_power_factor_microvolt_per_K": {"300 K": 35, "600 K": 66, "900 K": 93}, "with_a_coefficient_of_at_least_100_microvolt_per_K": {"highest_power_factor_over_relaxation_time_1e10_W_per_m_K2_s": {"300 K": 3.1, "600 K": 8.9, "900 K": 25}, "doping_at_that_power_factor_per_cm3": {"300 K": 4e+19, "600 K": 1e+20, "900 K": 7e+20}, "seebeck_coefficient_at_that_power_factor_microvolt_per_K": {"300 K": 131, "600 K": 122, "900 K": 101}}, "gap_of_these_bands_eV": 0.82}, "structure": {"cell": {"a": 3.371, "c": 12.891}, "sites": [["Li", "2a", 0, 0, 0], ["Nb", "2b", 0, 0, 0.25], ["S", "4f", "1/3", "2/3", 0.1281]], "relaxed_in": "r²SCAN", "starting_structure": "a measured one from the Crystallography Open Database"}, "ground_state": {"method": "r²SCAN", "program": "dft", "energy_above_hull_meV_per_atom": 0, "magnetic_order": "none"}, "notes_on_the_results": {"notes": ["The undoped crystal's own electrons and holes change the coefficient by 10 μV/K or more up to 10¹⁸ per cm³ at 900 K, and the second set's often at heavier doping and lower temperature too. Those values hang on the gap, and on giving electrons and holes the same relaxation time. r²SCAN usually makes a gap too narrow. HSE06 gives these bands a gap of 1.14 eV.", "The bands have a gap of 0.82 eV, against a gap of 0.82 eV without spin–orbit coupling.", "The sums count the calculated bands' states within 1.2 eV of the band edges, with BoltzTraP2's limit on the Fermi function's argument (fd._FD_XMAX) set to 60. For the second set, our script finds the mean squared velocity at each energy in bins of 0.005 meV, on up to eight randomly shifted k-meshes.", "BoltzTraP2 interpolated the bands from 312 k-points that symmetry leaves distinct, and misses further points near the edges by about 1 meV. The crystal's lattice planes lie up to 12.9 Å apart, so each k-point near a band edge was put on a line of 12 across the zone, at right angles to those planes. As a check, the sums were repeated with lines of half as many, and with a Fourier series that is smoother from one line to the next, each time with other random shifts. That changes the given tables of Seebeck coefficients and conductivities by 5% or less, with a coefficient's size taken as at least 86 μV/K and at most 500. Any that it changes by over 5%, or doesn't give, is null, as is an axis's coefficient wherever its conductivity is. So is any mass or power factor that rests on one, or itself changes by over 10%, or whose best doping isn't settled.", "The undoped values hang on the gap, and the coefficient above all on the assumption that electrons and holes have the same relaxation time. At 600 and 900 K the two sets disagree even in its sign, so the bands alone don't settle it. At 600 K they hold only for a perfect crystal, since a real one's defects can outnumber so few carriers. At 300 K so few carriers cross the gap that they aren't given.", "A Seebeck coefficient is also null where the Fermi level would lie over 0.5 eV beyond the gap, which wasn't calculated.", "The highest power factor is sought among the dopings of 10¹⁷ to 10²¹ per cm³ that give the coefficient the carriers' own sign, and leave the Fermi level within 0.5 eV of the gap. At 300, 600 and 900 K it is still rising at one of those limits. At 300, 600 and 900 K its coefficient is under 100 μV/K in size, so the carriers' own conduction of heat would leave a poor thermoelectric.", "The remaining notes are on the crystal's structure and ground state.", "At its size, the gap in r²SCAN is typically 20 to 40% too narrow, by our tests, and can be under half the real one."]}, "run_times": {"this_property": ["r²SCAN+SOC single point with band energies, 3 runs (8 atoms, 243 k-points): from 7 s (bands at 17 k-points) to 12 s (bands at 32 k-points) on 16 vCPUs (AMD EPYC), summing to 30 s.", "r²SCAN+SOC single point with band energies (8 atoms, 243 k-points, bands at 205 k-points): 36 s on 4 vCPUs (AMD EPYC).", "BoltzTraP2, band interpolation and Boltzmann transport, 3 runs (8 atoms, 10 bands): from 19 s (210 irreducible k-points) to 24 s (312 irreducible k-points) on 4 vCPUs (AMD EPYC), summing to 63 s.", "Together these used 15 vCPU-minutes."]}}